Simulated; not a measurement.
{"formula": "HfFePt2", "space_group": "I4/mmm", "property": "Bader charges", "method": {"name": "r²SCAN, with Bader's analysis of the density", "program": "our DFT code", "known_error": "In our tests on over 100 crystals, our DFT code's and VASP's mean charges of an element differed by 0.01 e in the median, and by about 0.3 e at most, in perchlorates, where our DFT code's match a calculation with all the electrons."}, "notes": ["A Bader charge is not an oxidation state: in a salt it's usually smaller, and in an alloy it also counts how the atoms share the space.", "Our own script averages the atoms' charges, and gives any maximum of the density on a bond between two like atoms of a non-metal or metalloid to those atoms.", "Electrons between the atoms, as in an electride, count as an atom's unless the density has a maximum there.", "The values leave out spin–orbit coupling.", "The remaining notes are on the crystal's structure and ground state.", "r²SCAN puts the magnetic metals Cr, Fe and Co too low in energy beside many of their compounds, so one that has been made can seem unstable, most of all where that element is among its competing phases.", "r²SCAN can give a metal moments that are too large, or that the real one lacks, and can choose the wrong order."], "structure": {"cell": {"a": 3.977, "c": 7.902}, "sites": [["Hf", "2a", 0, 0, 0], ["Fe", "2b", 0, 0, 0.5], ["Pt", "4d", 0, 0.5, 0.25]], "relaxed_in": "r²SCAN", "starting_structure": "a calculated one from the Alexandria database"}, "values": {"mean_charges_e": {"Hf": 1.82, "Fe": 0.39, "Pt": -1.1}, "mean_basin_volumes_Å3": {"Hf": 11.9, "Fe": 11.7, "Pt": 19.4}}, "ground_state": {"method": "r²SCAN", "program": "our DFT code", "energy_above_hull_meV_per_atom": 52, "magnetic_order": "ferromagnetic"}, "run_times": {"this_property": ["Our DFT code, r²SCAN single point with Bader charges (4 atoms, 3,456 k-points, spin-polarised): 3.2 min on 4 vCPUs (Intel Xeon)."]}}